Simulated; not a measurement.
{"formula": "SrAuGe", "space_group": "P6_3/mmc", "property": "relaxed structure and formation energy", "method": {"name": "r²SCAN", "program": "our DFT code", "known_error": "On alloys and other crystals with few anions or none in our tests, it missed measured formation enthalpies by 0.05 eV per atom and volumes by 1.5% on average. Its competing phases and elements may have used any of our builds. Put on one zero, their energies agreed within 0.13 meV per atom in nine of ten, but about one magnetic run in fifty ended in another state."}, "notes": ["A learned potential took the relaxation's first steps, and DFT finished it. No distortion of lower symmetry was looked for, except any that an order of spins or orbitals brings, so the crystal may be unstable against one.", "The values with spin–orbit coupling rest on a further run, with no atom moved and the spins started along c. All the others leave it out. In our tests on six compounds, our DFT code and VASP differed by 0.01 eV per atom on average in the coupling's effect on the formation energy.", "The hull is built from a list of measured and predicted phases of these elements, in the same method. Most of those were relaxed by a learned potential and then loosely by DFT, which in a few left the potential's cell as it was.", "In our tests the cohesive energies of 22 transition metals missed by 0.4 eV per atom on average, and a compound carries its elements' errors in proportion.", "The states at the Fermi level are averaged over about 0.1 eV.", "The formation energy is relative to fcc Sr (ferromagnetic in r²SCAN, unlike the real metal; the moments lower that metal by about 8 meV per Sr atom), fcc Au and diamond Ge."], "caution": "Some of these results are doubtful; see the notes after them.", "values": {"formation_energy_eV_per_atom": -0.741, "energy_above_hull_meV_per_atom": 12, "cohesive_energy_eV_per_atom": 3.77, "band_gap_eV": 0.0, "states_at_fermi_level_per_eV_per_atom": 0.51, "unenhanced_sommerfeld_coefficient_mJ_per_K2_per_mol_of_atoms": 1.19, "density_g_per_cm3": 7.77, "volume_Å3_per_atom": 25.46, "magnetic_order": "ferromagnetic", "kind_of_order_is_decided_in_this_method": true, "net_moment_μB_per_formula_unit": 0.28, "formation_energy_with_spin_orbit_eV_per_atom": -0.759, "band_gap_with_spin_orbit_eV": 0.0, "states_at_fermi_level_with_spin_orbit_per_eV_per_atom": 0.46, "dimensions_of_bonding": 3, "is_polar": false, "nearest_neighbours_Å": {"Au–Ge": 2.54, "Sr–Au": 3.41}, "neighbours": {"Sr": "6 Au at 3.41 Å and 6 Ge at 3.41 Å", "Au": "3 Ge at 2.54 Å and 6 Sr at 3.41 Å", "Ge": "3 Au at 2.54 Å and 6 Sr at 3.41 Å"}, "lowest_mixture_of_other_formulas": [{"formula": "Sr4Au5Ge3", "space_group": "Cm", "share_of_atoms": 0.667, "formation_energy_eV_per_atom": -0.758, "structure_is_by_analogy": true}, {"formula": "Sr2AuGe3", "space_group": "Fmmm", "share_of_atoms": 0.333, "formation_energy_eV_per_atom": -0.722, "structure_is_from": "OQMD"}], "energy_above_that_mixture_meV_per_atom": 5}, "structure": {"cell": {"a": 4.403, "c": 9.099}, "sites": [["Sr", "2a", 0, 0, 0], ["Au", "2c", "1/3", "2/3", 0.25], ["Ge", "2d", "1/3", "2/3", 0.75]], "relaxed_in": "r²SCAN", "before_relaxation": {"source": "a calculated one from the Alexandria database", "space_group": "P6_3/mmc", "cell": {"a": 4.49, "c": 8.955}, "sites": [["Sr", "2a", 0, 0, 0], ["Au", "2c", "1/3", "2/3", 0.25], ["Ge", "2d", "1/3", "2/3", 0.75]]}}, "notes_on_the_results": {"notes": ["The crystal lies 12 meV per atom above another structure of this formula, one from our own calculations in space group Imm2. That structure has a formation energy of −0.752 eV per atom and 23.4 Å³ per atom, and is listed with 6 atoms in its primitive cell. On its own mesh of k-points, that structure's gap is zero in r²SCAN.", "DFT often gives a metal weak moments that the real one lacks, so this one's may not be real."]}, "run_times": {"relaxation_and_ground_state": ["The learned potential PET-MAD, first guess at the structure, which DFT may not use (6 atoms): 17 s on 4 vCPUs (AMD EPYC).", "Our DFT code, r²SCAN single point, 10 runs: from 8 s (6 atoms, 256 k-points, light settings) to 62 s (12 atoms, 128 k-points, spin-polarised, light settings) on 4 vCPUs (Intel Xeon), summing to 4.7 min.", "Our DFT code, r²SCAN relaxation, 3 runs (6 atoms): from 9 s (726 k-points, 5 steps) to 14 s (726 k-points, spin-polarised, 7 steps) on 16 vCPUs (Intel Xeon), summing to 36 s.", "Our DFT code, r²SCAN relaxation (6 atoms, 405 k-points, 5 steps): 21 s on 4 vCPUs (Intel Xeon).", "Our DFT code, r²SCAN single point with band energies (6 atoms, 726 k-points, bands at 147 k-points, spin-polarised): 8 s on 16 vCPUs (AMD EPYC).", "Our DFT code, r²SCAN single point with density of states (6 atoms, 196 k-points, 1,568-point k-mesh for the density of states, spin-polarised): 25 s on 4 vCPUs (Intel Xeon).", "Our DFT code, r²SCAN+SOC single point with density of states (6 atoms, 196 k-points, 1,568-point k-mesh for the density of states): 28 s on 16 vCPUs (Intel Xeon).", "Together these used 42 vCPU-minutes."]}}